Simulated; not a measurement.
{"formula": "TlSmMo2O8", "space_group": "Pbcn", "property": "orbital make-up of the electronic states", "method": {"name": "r²SCAN, with Löwdin's projections of the states", "program": "our DFT code", "known_error": "In our tests on 61 crystals, our DFT code and VASP agreed within 0.05 eV on a centre and 1 point on a share nine times in ten, but another choice of orbitals often changes a share by 10 to 60% of itself, and typically moves a centre by 0.1 eV, or by 0.3 for an early metal's d and 0.7 for a metal's p."}, "notes": ["Our DFT code projects the states on free atoms' orbitals, made orthogonal by Löwdin's method, and our own script averages over energy, so counts and shares are approximate.", "A shell's centre is the mean energy of the middle 80% of its filled states, over all its element's atoms, and its marks are the means around their 10% and 90% points. Its count includes its share of the bonds, so a formally empty shell has one too.", "What a shell has below the lowest energy that is counted, as in the 2s bands of N, O and F, is left out, so its count can be short.", "Energies are from the valence-band top, and states are counted down to −12 eV, or −17 for Tl 6s. A shell may have gaps between its marks, so its centre is a mean and needn't be a level. Weight in a distant band can pull a mark far out, and the centre too.", "The shares of the highest filled and the lowest empty state are means over any states that are degenerate with them. Those within 0.3 eV can differ, since a flatter band nearby can outweigh that state.", "The rest of the states lies in shells that aren't named, such as most elements' outer s, or in no orbital, as between the atoms. Most metals' empty p shells aren't projected on, so their neighbours' counts and shares take in part of that weight.", "The d shell of Sm is wide enough to take in part of the neighbours' states, so its weight in the filled states can be too high.", "These states are calculated without spin–orbit coupling, which would split Tl 6p.", "The remaining notes are on the crystal's structure and ground state.", "Sm is calculated as trivalent, with its 4f electrons held in the core, so their moment and levels are left out. Its PAW file is pslibrary's, regenerated with an added f projector that was set by agreement with VASP.", "Sm's empty 4f level may really lie below the conduction band, and narrow the gap.", "The gap in r²SCAN is usually too narrow, unless a real 4f level lies inside it.", "The ground state's values with spin–orbit coupling are our DFT code's without it, plus the changes that VASP finds in r²SCAN, since our DFT code can't add it with our PAW files that hold 4f electrons in the core."], "structure": {"cell": {"a": 5.136, "b": 18.808, "c": 8.124}, "sites": [["Tl", "4c", 0, 0.2298, 0.25], ["Sm", "4c", 0, 0.9935, 0.25], ["Mo", "8d", 0.0188, 0.3992, 0.5168], ["O", "8d", 0.1069, 0.3141, 0.9758], ["O", "8d", 0.2231, 0.4013, 0.3424], ["O", "8d", 0.2371, 0.4085, 0.6872], ["O", "8d", 0.2476, 0.4638, 0.0027]], "relaxed_in": "r²SCAN", "starting_structure": "a calculated one from the Materials Project"}, "values": {"filled_shells": {"Tl 6s": {"electrons_per_atom": 1.9, "centre_eV": -1.95, "lower_mark_eV": -4.7, "upper_mark_eV": -0.1}, "Tl 6p": {"electrons_per_atom": 0.4, "centre_eV": -2.78, "lower_mark_eV": -4.6, "upper_mark_eV": -0.9}, "Sm 5d": {"electrons_per_atom": 1.1, "centre_eV": -3.17, "lower_mark_eV": -4.7, "upper_mark_eV": -1.2}, "Mo 4d": {"electrons_per_atom": 3.4, "centre_eV": -4.04, "lower_mark_eV": -4.8, "upper_mark_eV": -2.8}, "O 2p": {"electrons_per_atom": 4.7, "centre_eV": -2.32, "lower_mark_eV": -4.5, "upper_mark_eV": -0.7}}, "shares_within_0.3_eV_of_the_valence_band_top_percent": {"O 2p": 59, "Tl 6s": 34, "Mo 4d": 3, "Tl 6p": 1, "the rest": 3}, "shares_within_0.3_eV_of_the_conduction_band_bottom_percent": {"Mo 4d": 57, "O 2p": 27, "Sm 5d": 7, "Tl 6p": 5, "the rest": 4}, "shares_of_the_highest_filled_state_percent": {"O 2p": 57, "Tl 6s": 38, "Mo 4d": 3, "the rest": 2}, "shares_of_the_lowest_empty_state_percent": {"Mo 4d": 57, "O 2p": 22, "Sm 5d": 13, "Tl 6p": 5, "the rest": 4}}, "ground_state": {"method": "r²SCAN", "program": "our DFT code", "energy_above_hull_meV_per_atom": 0, "magnetic_order_without_4f_moments": "none"}, "run_times": {"this_property": ["Our DFT code, r²SCAN single point with density of states (48 atoms, 45 k-points, 231-point k-mesh for the density of states): 1.7 min on 16 vCPUs (AMD EPYC)."]}}